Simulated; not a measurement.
{"material": "amorphous Hf₈₂Zr₁₀Al₈ oxide", "family": "amorphous high-κ oxides", "design": {"base": "Hf", "second": "Zr", "second_percent": 10, "third": "Al", "third_percent": 8, "fourth": null, "fourth_percent": 0, "nitrogen": 0}, "nominal_atomic_percent": {"Al": 2.7, "Hf": 27.7, "O": 66.22, "Zr": 3.38}, "method": "One cell of this glass, which learned potentials quenched from the melt and DFT then relaxed. One cell's values scatter about the glass's. Springs kept the hot anions from pairing. So fast a quench leaves more disorder than a real glass has, and the composition may really crystallise or unmix. VASP then calculated the cells in r²SCAN+rVV10 at one k-point, without spin. A cell counts as relaxed if no force is over 0.15 eV/Å. A learned potential proposes how the ions follow a strain or a field, and directions in which it slides are pinned. That can leave one cell's modulus a fifth too high. The moduli are Voigt's averages, an upper bound. Neighbours are counted within 1.32 times the cation's usual distance to its three nearest anions, and their means are over the cations. The mean bond length averages each kind of bond's median. The formation energy is from the elements' crystals and molecules, whose runs had their own cutoff and k-meshes, with no correction. The electrons' responses are plain r²SCAN's. The spectrum is of independent electrons on a finer mesh, with the empty bands raised by HSE06's shift. Tauc's line is fitted where α is 30,000 to 200,000 per cm, and no gap is given where it ends well below the cells' lowest transitions. The index is at 633 nm, from ε∞ in a finite field, with that spectrum's dispersion.", "check_against_measurements": {"summary": "Against measurements on dense films and bulk glasses of oxides and oxynitrides, this method's mean error, and its root-mean-square error in a change, were: density 1% low and 5% (45 cases); Young's modulus 18% low and 21% (29 cases); index 1% high and 3% (34 cases); dielectric constant κ 3% low and 37% (76 cases); Tauc gap 13% low and 23% (31 cases, and 1 with no value). Over amorphous materials of all sorts, they were 1% high and 2% for 50 bond lengths, and 1% high and 13% for 53 coordination numbers. No formation energy or thermal conductivity was compared.", "properties": {"density": {"bar": "met", "least_change_taken_as_resolved": "12%"}, "Young's modulus": {"bar": "missed, with an error in a change of 21% (23% among films), against a bar of 11% and 64% for predicting no change", "least_change_taken_as_resolved": "26%"}, "refractive index": {"bar": "missed, with an error in a change of 4.1% among films, against a bar of 3.5% and 19% for predicting no change", "least_change_taken_as_resolved": "7%"}, "dielectric constant κ": {"bar": "missed, with an error in a change of 37% (45% among films), against a bar of 15% and 90% for predicting no change", "least_change_taken_as_resolved": "57%"}, "Tauc gap": {"bar": "missed, with an error in a change of 23%, against a bar of 9% and 39% for predicting no change", "least_change_taken_as_resolved": "26%"}, "mean bond length": {"bar": "missed, with an error in a change of 2.7% among films, against a bar of 2% and 22% for predicting no change", "least_change_taken_as_resolved": "4%"}, "mean coordination number": {"bar": "missed, with an error in a change of 13% (15% among films), against a bar of 10% and 69% for predicting no change", "least_change_taken_as_resolved": "17%"}}}, "atoms_in_the_cell": {"Al": 2, "Hf": 27, "O": 65, "Zr": 4}, "density_g_per_cm3": 8.459, "youngs_modulus_gpa": 146.607, "mean_coordination": 6.273, "mean_bond_length_angstrom": 2.085, "formation_energy_ev_per_atom": -3.687, "static_dielectric_constant": 17.719, "refractive_index": 2.059, "tauc_gap_ev": 5.367, "bulk_modulus_gpa": 152.408, "shear_modulus_gpa": 54.717, "electronic_dielectric_constant": 4.119, "hse06_gap_between_levels_at_gamma_ev": 5.307, "failures": [], "structure_from_the_learned_potential": {"cubic_cell_side_angstrom": 10.753, "positions_angstrom": {"Al": [[0.677, 9.446, 1.15], [2.238, 10.191, 3.755]], "Hf": [[10.401, 7.744, 3.35], [4.53, 4.305, 5.133], [1.51, 4.235, 3.136], [9.979, 5.948, 0.957], [10.433, 1.581, 8.608], [7.44, 5.728, 3.831], [2.831, 1.976, 7.785], [7.578, 9.496, 4.474], [4.535, 5.706, 1.592], [1.36, 7.545, 8.591], [7.92, 0.334, 1.247], [10.476, 9.509, 5.982], [7.93, 0.541, 7.217], [4.569, 7.562, 4.528], [9.425, 8.979, 9.991], [7.549, 3.789, 6.799], [7.3, 5.982, 9.654], [5.948, 8.545, 1.201], [7.644, 2.299, 3.803], [3.234, 9.729, 6.708], [0.17, 2.038, 5.219], [9.014, 6.894, 7.093], [5.585, 8.529, 8.467], [5.653, 1.368, 9.211], [4.385, 4.858, 8.523], [1.915, 4.495, 0.008], [7.032, 3.428, 0.806]], "O": [[9.068, 2.802, 5.16], [1.616, 0.723, 8.9], [1.873, 3.738, 8.91], [6.424, 1.698, 2.233], [3.391, 0.516, 3.036], [4.965, 8.602, 6.538], [2.698, 6.071, 7.968], [3.46, 3.412, 3.686], [6.629, 7.704, 4.476], [0.946, 4.114, 5.111], [0.812, 6.14, 10.323], [4.832, 9.093, 10.443], [5.399, 5.618, 3.598], [10.17, 8.397, 8.113], [3.337, 3.745, 6.707], [5.711, 4.743, 6.96], [4.298, 2.811, 8.915], [10.276, 8.065, 1.254], [6.478, 2.027, 7.446], [1.458, 8.81, 6.793], [9.981, 0.626, 6.553], [4.509, 7.775, 2.445], [9.929, 10.523, 0.801], [0.908, 0.036, 4.802], [0.112, 6.065, 7.535], [1.696, 0.168, 0.93], [2.332, 2.774, 1.185], [0.728, 2.313, 3.289], [6.852, 9.846, 2.538], [3.747, 5.286, 10.467], [8.817, 2.474, 7.82], [9.052, 1.633, 2.325], [2.636, 5.428, 1.933], [6.442, 3.479, 4.927], [6.561, 10.384, 8.427], [7.237, 1.604, 10.562], [3.021, 0.868, 6.163], [10.392, 2.37, 10.371], [7.486, 7.725, 8.297], [8.434, 4.787, 0.31], [7.604, 9.336, 0.14], [0.861, 2.554, 7.079], [6.277, 4.183, 9.786], [5.396, 6.595, 8.947], [8.217, 5.549, 5.626], [9.007, 7.004, 10.177], [1.075, 8.952, 10.171], [4.364, 0.936, 0.183], [8.665, 6.771, 2.687], [8.352, 9.319, 6.363], [0.371, 5.976, 3.02], [9.437, 9.557, 3.929], [7.277, 0.633, 5.095], [8.315, 5.202, 8.074], [3.265, 9.108, 4.719], [1.261, 9.034, 2.797], [10.116, 7.546, 5.375], [3.532, 6.067, 5.24], [7.747, 4.071, 2.714], [3.165, 8.704, 8.615], [5.182, 3.813, 1.495], [6.274, 6.633, 0.776], [0.276, 4.14, 1.356], [4.069, 0.263, 8.388], [9.194, 0.002, 8.903]], "Zr": [[2.947, 10.311, 10.069], [1.446, 4.683, 7.016], [0.307, 1.746, 1.334], [4.063, 1.964, 1.986]]}}, "structure_relaxed_by_dft": {"cubic_cell_side_angstrom": 10.722, "positions_angstrom": {"Al": [[0.658, 9.418, 1.127], [2.235, 10.15, 3.73]], "Hf": [[10.361, 7.732, 3.33], [4.513, 4.275, 5.112], [1.497, 4.218, 3.127], [9.97, 5.927, 0.95], [10.387, 1.575, 8.576], [7.417, 5.713, 3.827], [2.817, 1.978, 7.76], [7.541, 9.454, 4.487], [4.522, 5.691, 1.596], [1.373, 7.528, 8.572], [7.887, 0.318, 1.242], [10.457, 9.476, 5.987], [7.889, 0.548, 7.18], [4.538, 7.519, 4.543], [9.336, 8.936, 9.932], [7.526, 3.794, 6.778], [7.292, 5.963, 9.658], [5.91, 8.524, 1.234], [7.62, 2.286, 3.795], [3.238, 9.712, 6.682], [0.191, 2.016, 5.203], [8.989, 6.895, 7.09], [5.559, 8.512, 8.47], [5.634, 1.373, 9.189], [4.364, 4.846, 8.493], [1.935, 4.479, 0.015], [7.033, 3.406, 0.806]], "O": [[9.052, 2.767, 5.137], [1.595, 0.721, 8.871], [1.917, 3.758, 8.87], [6.391, 1.672, 2.231], [3.419, 0.481, 3.03], [4.973, 8.577, 6.514], [2.703, 6.071, 7.93], [3.45, 3.374, 3.666], [6.605, 7.657, 4.471], [0.94, 4.083, 5.09], [0.843, 6.126, 10.307], [4.808, 9.07, 10.432], [5.37, 5.596, 3.605], [10.161, 8.399, 8.072], [3.322, 3.73, 6.68], [5.679, 4.74, 6.916], [4.283, 2.813, 8.886], [10.218, 8.052, 1.234], [6.446, 2.035, 7.416], [1.475, 8.78, 6.777], [9.949, 0.626, 6.536], [4.478, 7.743, 2.458], [9.881, 10.495, 0.775], [0.91, 0.016, 4.787], [0.1, 6.053, 7.533], [1.676, 0.175, 0.932], [2.333, 2.763, 1.174], [0.725, 2.289, 3.27], [6.836, 9.807, 2.553], [3.762, 5.286, 10.436], [8.781, 2.482, 7.788], [9.007, 1.654, 2.289], [2.627, 5.402, 1.925], [6.432, 3.479, 4.907], [6.524, 10.368, 8.393], [7.221, 1.588, 10.527], [3.001, 0.879, 6.122], [10.383, 2.4, 10.318], [7.51, 7.775, 8.378], [8.417, 4.772, 0.326], [7.548, 9.296, 0.144], [0.847, 2.56, 7.071], [6.274, 4.152, 9.755], [5.414, 6.569, 8.888], [8.219, 5.532, 5.611], [9.04, 6.941, 10.111], [1.107, 8.913, 10.147], [4.354, 0.946, 0.175], [8.634, 6.753, 2.671], [8.322, 9.271, 6.363], [0.368, 5.96, 3.004], [9.395, 9.532, 3.928], [7.237, 0.626, 5.085], [8.26, 5.213, 8.046], [3.245, 9.064, 4.706], [1.252, 9.002, 2.771], [10.094, 7.53, 5.361], [3.465, 6.022, 5.207], [7.717, 4.059, 2.714], [3.188, 8.678, 8.583], [5.185, 3.807, 1.492], [6.26, 6.625, 0.78], [0.276, 4.12, 1.36], [4.043, 0.274, 8.357], [9.147, 0.002, 8.868]], "Zr": [[2.93, 10.28, 10.041], [1.445, 4.686, 6.983], [0.297, 1.748, 1.319], [4.072, 1.957, 1.996]]}}, "run_times": ["melt and quench on the learned potential PET-MAD-S 1.6 (with VASP's single points, to correct its pressure), 6 runs (98 to 103 atoms): 4,239 to 10,500 s each on 4 vCPUs (AMD EPYC, Intel Xeon).", "r²SCAN+rVV10 relaxation in VASP, 6 runs (98 to 103 atoms): 334 to 663 s each on 16 vCPUs (AMD EPYC, Intel Xeon).", "r²SCAN response to a field in VASP, 4 runs (98 to 103 atoms): 1,528 to 2,135 s each on 16 vCPUs (AMD EPYC).", "r²SCAN+rVV10 force constants in VASP, 4 runs (98 to 103 atoms): 446 to 1,071 s each on 16 vCPUs (AMD EPYC, Intel Xeon).", "r²SCAN+rVV10 elastic constants in VASP, 5 runs (98 to 103 atoms): 1,049 to 1,889 s each on 16 vCPUs (AMD EPYC, Intel Xeon).", "HSE06 levels in VASP, 4 runs (98 to 103 atoms): 246 to 630 s each on 16 vCPUs (AMD EPYC).", "r²SCAN optical spectrum in VASP, 4 runs (98 to 103 atoms): 458 to 857 s each on 16 vCPUs (AMD EPYC, Intel Xeon).", "r²SCAN+rVV10 elastic constants in VASP, with no result: 928 s on 16 vCPUs (AMD EPYC)."]}